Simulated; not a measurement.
{"formula": "Ga3O3N", "space_group": "R-3m", "property": "electric field gradients and quadrupole couplings", "method": {"name": "r²SCAN", "program": "dft", "known_error": "In our tests on 74 crystals, 83 quadrupole couplings of various elements lay typically 10% from the measured ones, and within 25% four times in five, though small ones can be far off."}, "notes": ["The gradients are for atoms at rest. Vzz is the tensor's principal value of largest size. A coupling is the size of eQVzz/h, for the isotope's tabulated quadrupole moment Q (Stone, IAEA, INDC(NDS)-0833, 2021). A site's number counts its element's sites in the structure's order.", "The remaining notes are on the crystal's structure and ground state.", "The gap in r²SCAN is typically 20 to 30% too narrow, by our tests."], "caution": "The crystal's structure or ground state is in some doubt; see the notes after the results.", "values": {"sites": {"Ga1": {"Vzz_1e21_V_per_m2": 1.08, "asymmetry": 0.0, "Vzz_axis": "along c", "isotope": "69Ga", "quadrupole_coupling_size_MHz": 4.47, "highest_NQR_line_MHz": 2.23}, "Ga2": {"Vzz_1e21_V_per_m2": -7.37, "asymmetry": 0.0, "Vzz_axis": "along c (towards a neighbouring N)", "isotope": "69Ga", "quadrupole_coupling_size_MHz": 30.5, "highest_NQR_line_MHz": 15.2}, "Ga3": {"Vzz_1e21_V_per_m2": -15.9, "asymmetry": 0.04, "Vzz_axis": "towards a neighbouring N", "isotope": "69Ga", "quadrupole_coupling_size_MHz": 65.9, "highest_NQR_line_MHz": 33.0}, "O": {"Vzz_1e21_V_per_m2": 5.89, "asymmetry": 0.34, "isotope": "17O", "quadrupole_coupling_size_MHz": 3.65, "highest_NQR_line_MHz": 1.07}, "N": {"Vzz_1e21_V_per_m2": 2.69, "asymmetry": 0.0, "isotope": "14N", "quadrupole_coupling_size_MHz": 1.33, "highest_NQR_line_MHz": 0.999}}}, "structure": {"cell": {"a": 5.841, "c": 14.555}, "sites": [["Ga", "3a", 0, 0, 0], ["Ga", "6c", 0, 0, 0.3631], ["Ga", "9d", 0.5, 0, 0.5], ["O", "18h", 0.1596, 0.8404, 0.0805], ["N", "6c", 0, 0, 0.2329]], "relaxed_in": "r²SCAN", "starting_structure": "a calculated one from the Materials Project"}, "ground_state": {"method": "r²SCAN", "program": "dft", "energy_above_hull_meV_per_atom": 49, "magnetic_order": "none"}, "notes_on_the_results": {"notes": ["By Löwdin's projections, Ga1's p orbital along the axis of Vzz holds 0.42 electrons, and the two across it 0.43 each on average; Ga2's p orbital along the axis of Vzz holds 0.46 electrons, and the two across it 0.40 each on average; Ga3's p orbital along the axis of Vzz holds 0.51 electrons, and the two across it 0.41 each on average. These counts move charge from anions to cations, so they compare only between sites with like neighbours, and to about 0.03 electron. In our tests an imbalance of under 0.2 electron followed the gradient poorly.", "The remaining notes are on the crystal's structure and ground state.", "Learned potentials relaxed some other structures of this formula and put them higher, and DFT didn't calculate them, so one may still be lower."]}, "run_times": {"this_property": ["r²SCAN single point with electric field gradients (14 atoms, 320 k-points): 14 s on 4 vCPUs (Intel Xeon).", "r²SCAN single point (14 atoms, 320 k-points): 14 s on 4 vCPUs (Intel Xeon).", "Together these used 1.9 vCPU-minutes."]}}